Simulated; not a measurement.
{"material": "amorphous SiO₂/largely crystalline HfO₂ with an oxide layer of 75% Sr and 25% Li", "family": "dipole layers between amorphous silica and largely crystalline hafnia", "design": {"dopant": "Sr", "codopant": "Li", "share": 25}, "added_cations_1e14_per_cm2": {"Li": 1.81, "Sr": 5.44}, "method": "Learned potentials made this structure. NEP89 quenched the two films, and PET-MAD relaxed them, and then, with every mass set to 25 u, melted the middle of the stack at 5000 K, held it at 3200 K for 4.5 ps, cooled it to 1400 K in 9 ps and then to 100 K, and relaxed it. r²SCAN at 500 eV (PAW, Γ point, dipole correction) then relaxed it for up to 12 steps, towards 0.12 eV/Å. Atoms tagged 0 stayed where the potentials put them, and those tagged 2 moved as one body. The undoped stacks' and crystalline oxides' values were calculated beforehand in the DFT code, with the same PAW files. A threshold shift is the vacuum step of a blank, which is the same stack with a layer of HfO₂, less this stack's.", "check_against_measurements": "This method missed its check: for six elements, differences between mean shifts were 0.32 V off, where 0.25 was allowed and predicting no change gives 0.44. That supports a large change's direction, and not its size. The other quantities are unchecked. No measured shift was compared for Li. Measured with Sr alone, in other stacks: the most negative of five caps of unknown dose (Kirsch et al., Applied Physics Letters, 2008), whose shifts were 0.25 to 0.6 V in size (Sivasubramani et al., VLSI Symposium 2007).", "limits": "There is no silicon channel, gate metal or fixed charge, and the layer was put at the interface by hand. The potentials have no explicit long-range electrostatics. PET-MAD's energies favour large dipoles more than r²SCAN's do, so it probably exaggerates differences between layers. The slab's free faces can set its gap. The melt's height is fixed by an assumed volume for each oxide, which the added thickness mostly repeats.", "note": "This is one small glass. Its step scatters from glass to glass by 0.6 to 1.2 V, depending on the layer, so only the mean of many is a prediction. A state's shares are as the DFT code divides it among the atoms, and another division would give other shares.", "zero_of_the_shifts": "The blank only adds HfO₂ to HfO₂, which should shift nothing, yet its vacuum step lies 0.26 ± 0.05 V from that of the stack with no layer, for an unknown cause. So the zero of these shifts is unsure by about that much, and those from the blank were mostly more negative than the measured ones.", "threshold_shift_of_all_cells_V": {"mean": -1.219, "standard_error": 0.075, "cells": 128, "mean_from_the_stack_with_no_layer": -0.954}, "r2SCAN": {"vacuum_step_hafnia_less_silica_eV": 0.86, "slab_gap_eV": 3.254, "highest_filled_state_shares": {"O": 0.95, "Si": 0.0, "Hf": 0.05, "Sr": 0.0, "Li": 0.0}, "lowest_empty_state_shares": {"O": 0.7, "Si": 0.22, "Hf": 0.02, "Sr": 0.05, "Li": 0.01}, "threshold_shift_V": -2.321, "largest_force_left_eV_per_angstrom": 0.112, "dopants": {"Li": {"effective_coordination_number": 3.2, "oxygen_bond_angstrom": 1.922, "share_of_its_oxygens_on_Si": 0.38, "share_of_its_oxygens_on_Hf": 0.62}, "Sr": {"effective_coordination_number": 5.14, "oxygen_bond_angstrom": 2.495, "share_of_its_oxygens_on_Si": 0.37, "share_of_its_oxygens_on_Hf": 0.81}}, "Si_O_Si_bridges": 44, "oxygens_on_one_Si": 9, "O_O_bonds": 0}, "structure_from_the_learned_potentials": {"cell_angstrom": [10.5, 10.5, 29.0], "elements": "O Si O O O O O O O O O O O Si Si Si O O Si Si O O O O Si Si O Si Si O Si O Si O O O O Si O Si Si O O O Si O O O O O Si O O O O O O O Si O Si O Si O O Si Si Si Si O O O Hf O O Hf Hf O O O O O O O O O O O O Hf O O O Hf O Hf O O O O O O Hf O Hf O O Hf Hf Hf O O Hf O O O Hf Hf O O O O Hf O Hf Hf O Hf O Hf O Hf O O Hf Hf O O O Hf O O O Hf O Sr O O O Sr Sr O O Sr Sr Li Li Sr O", "tags": "011001110001000011001101111100011001001110000010100101100001111000110011111211222221112122211112112122211122112122221122112121221122211222111212111111111111111", "positions_angstrom": [[9.02, 7.674, 6.253], [8.956, 5.697, 13.686], [6.16, 2.87, 12.537], [6.569, 7.898, 8.863], [5.704, 0.952, 7.905], [3.51, 6.086, 11.077], [7.658, 4.982, 12.988], [2.534, 1.871, 9.69], [7.184, 9.766, 6.315], [5.627, 4.313, 5.687], [6.888, 3.154, 7.572], [3.742, 3.054, 11.515], [9.786, 10.264, 6.213], [10.114, 6.482, 6.591], [3.222, 9.884, 6.533], [6.782, 3.162, 5.943], [10.234, 4.955, 12.941], [1.046, 3.053, 11.617], [4.653, 4.762, 6.953], [9.652, 3.538, 6.228], [5.781, 6.288, 10.626], [2.051, 4.584, 9.792], [3.261, 10.345, 8.085], [5.823, 2.677, 9.952], [7.622, 3.344, 13.176], [2.319, 6.218, 10.019], [1.727, 9.886, 10.329], [10.106, 3.814, 11.763], [9.175, 4.836, 8.85], [6.327, 1.685, 5.453], [5.993, 0.391, 6.381], [7.216, 10.134, 10.332], [2.029, 8.686, 11.432], [0.166, 2.249, 6.086], [3.303, 5.57, 6.528], [8.901, 2.804, 12.27], [5.41, 5.811, 7.918], [2.508, 6.942, 6.945], [5.073, 0.661, 11.533], [6.977, 10.078, 14.535], [7.776, 8.766, 9.584], [2.224, 7.022, 8.538], [3.272, 8.268, 6.453], [9.987, 6.098, 8.183], [8.67, 9.215, 6.744], [1.891, 0.118, 5.912], [8.776, 8.02, 10.574], [4.352, 3.371, 7.789], [7.184, 0.006, 12.934], [10.084, 5.055, 5.781], [0.534, 0.724, 6.615], [9.754, 4.446, 10.312], [1.067, 7.062, 6.234], [1.366, 9.051, 12.831], [8.508, 9.546, 14.931], [8.748, 9.251, 8.365], [8.274, 3.358, 5.372], [9.363, 3.619, 7.811], [5.638, 2.512, 8.378], [6.694, 0.764, 15.56], [6.253, 10.016, 11.646], [3.613, 8.473, 11.382], [2.329, 3.179, 10.61], [4.597, 10.316, 5.813], [0.81, 0.624, 8.245], [6.348, 6.304, 9.118], [5.191, 2.257, 11.359], [4.753, 7.235, 11.606], [2.168, 0.381, 9.135], [7.698, 5.417, 9.114], [9.046, 7.298, 13.641], [1.276, 7.289, 10.779], [7.288, 4.303, 16.431], [7.673, 5.58, 18.132], [7.195, 8.584, 19.942], [1.905, 0.738, 23.196], [0.468, 7.654, 18.331], [5.152, 6.508, 18.557], [3.654, 7.137, 23.627], [3.654, 9.944, 23.568], [7.153, 9.946, 23.576], [7.156, 1.888, 23.626], [3.655, 4.695, 23.573], [7.473, 0.35, 18.25], [7.235, 3.362, 19.98], [8.839, 3.406, 17.491], [8.895, 4.741, 21.62], [7.012, 7.428, 16.26], [8.903, 7.463, 21.812], [8.904, 0.741, 23.198], [5.403, 9.989, 21.614], [3.68, 8.785, 19.973], [2.676, 3.63, 14.881], [5.302, 7.174, 15.109], [0.053, 8.68, 19.964], [1.905, 5.989, 23.2], [0.359, 7.51, 16.186], [0.976, 1.065, 15.653], [8.894, 9.99, 21.614], [2.249, 6.361, 18.473], [7.152, 4.697, 23.581], [5.404, 4.741, 21.619], [5.406, 0.74, 23.2], [3.772, 0.859, 16.466], [5.388, 3.036, 19.313], [8.876, 5.534, 15.33], [3.654, 1.885, 23.626], [0.155, 3.326, 22.1], [8.93, 7.705, 15.735], [1.763, 4.569, 19.408], [1.902, 4.737, 21.618], [5.936, 3.041, 17.397], [3.656, 8.575, 22.097], [1.905, 2.21, 21.808], [5.405, 7.462, 21.814], [1.902, 9.986, 21.613], [2.386, 2.242, 16.195], [8.948, 4.312, 19.243], [0.152, 9.945, 23.566], [0.155, 7.137, 23.626], [3.577, 7.352, 16.01], [10.216, 0.569, 18.665], [0.155, 8.574, 22.096], [1.898, 3.545, 17.66], [7.155, 3.331, 22.103], [8.871, 9.925, 19.406], [7.156, 7.139, 23.628], [3.655, 3.326, 22.1], [0.185, 3.421, 19.967], [3.698, 7.857, 18.27], [0.156, 1.886, 23.625], [8.903, 5.991, 23.203], [5.407, 2.213, 21.814], [10.409, 5.74, 18.889], [6.831, 7.452, 18.33], [5.406, 5.99, 23.204], [8.905, 2.214, 21.812], [0.153, 4.695, 23.571], [4.888, 1.169, 19.112], [5.663, 0.546, 17.308], [3.551, 3.616, 19.911], [1.904, 7.46, 21.81], [7.745, 3.071, 14.746], [7.154, 8.58, 22.1], [1.968, 8.941, 17.798], [2.011, 0.319, 19.415], [5.362, 9.071, 17.724], [4.755, 6.729, 13.2], [5.773, 5.212, 15.391], [4.38, 4.4, 13.527], [9.464, 9.333, 12.435], [5.933, 8.476, 11.788], [5.75, 9.057, 14.558], [9.192, 1.227, 16.557], [2.122, 9.408, 15.346], [10.261, 7.592, 9.588], [5.358, 9.814, 19.84], [1.773, 5.526, 16.056], [8.975, 8.334, 17.831]]}, "structure_after_r2SCAN": {"cell_angstrom": [10.5, 10.5, 29.0], "elements": "O Si O O O O O O O O O O O Si Si Si O O Si Si O O O O Si Si O Si Si O Si O Si O O O O Si O Si Si O O O Si O O O O O Si O O O O O O O Si O Si O Si O O Si Si Si Si O O O Hf O O Hf Hf O O O O O O O O O O O O Hf O O O Hf O Hf O O O O O O Hf O Hf O O Hf Hf Hf O O Hf O O O Hf Hf O O O O Hf O Hf Hf O Hf O Hf O Hf O O Hf Hf O O O Hf O O O Hf O Sr O O O Sr Sr O O Sr Sr Li Li Sr O", "tags": "011001110001000011001101111100011001001110000010100101100001111000110011111211222221112122211112112122211122112122221122112121221122211222111212111111111111111", "positions_angstrom": [[9.02, 7.674, 6.253], [8.835, 5.776, 13.584], [6.094, 2.878, 12.499], [6.569, 7.898, 8.863], [5.704, 0.952, 7.905], [3.488, 6.062, 11.03], [7.58, 5.016, 12.846], [2.51, 1.868, 9.687], [7.184, 9.766, 6.315], [5.627, 4.313, 5.687], [6.888, 3.154, 7.572], [3.693, 3.079, 11.478], [9.786, 10.264, 6.213], [10.114, 6.482, 6.591], [3.222, 9.884, 6.533], [6.782, 3.162, 5.943], [10.151, 5.002, 12.913], [0.993, 3.053, 11.608], [4.653, 4.762, 6.953], [9.652, 3.538, 6.228], [5.75, 6.275, 10.603], [2.003, 4.57, 9.762], [3.261, 10.345, 8.085], [5.808, 2.706, 9.94], [7.554, 3.39, 13.107], [2.282, 6.197, 10.001], [1.672, 9.871, 10.284], [10.061, 3.832, 11.767], [9.175, 4.836, 8.85], [6.327, 1.685, 5.453], [5.993, 0.391, 6.381], [7.14, 10.196, 10.214], [1.977, 8.662, 11.373], [0.166, 2.249, 6.086], [3.303, 5.57, 6.528], [8.844, 2.822, 12.227], [5.41, 5.811, 7.918], [2.508, 6.942, 6.945], [4.967, 0.682, 11.423], [6.826, 10.172, 14.387], [7.745, 8.804, 9.576], [2.224, 7.022, 8.538], [3.272, 8.268, 6.453], [9.987, 6.098, 8.183], [8.67, 9.215, 6.744], [1.891, 0.118, 5.912], [8.737, 8.102, 10.596], [4.352, 3.371, 7.789], [7.099, 0.078, 12.789], [10.084, 5.055, 5.781], [0.534, 0.724, 6.615], [9.754, 4.459, 10.3], [1.067, 7.062, 6.234], [1.32, 9.039, 12.764], [8.349, 9.642, 14.794], [8.748, 9.251, 8.365], [8.274, 3.358, 5.372], [9.363, 3.619, 7.811], [5.638, 2.512, 8.378], [6.501, 0.89, 15.355], [6.174, 10.062, 11.526], [3.554, 8.458, 11.236], [2.275, 3.179, 10.603], [4.597, 10.316, 5.813], [0.81, 0.624, 8.245], [6.348, 6.304, 9.118], [5.13, 2.28, 11.328], [4.712, 7.261, 11.526], [2.168, 0.381, 9.135], [7.698, 5.417, 9.114], [8.922, 7.371, 13.491], [1.228, 7.25, 10.756], [7.098, 4.396, 16.352], [7.47, 5.702, 17.978], [6.95, 8.699, 19.74], [1.644, 0.826, 22.994], [0.257, 7.746, 18.17], [4.934, 6.605, 18.32], [3.393, 7.225, 23.425], [3.393, 10.032, 23.366], [6.892, 10.034, 23.374], [6.895, 1.975, 23.424], [3.394, 4.782, 23.371], [7.248, 0.418, 18.028], [6.982, 3.463, 19.786], [8.611, 3.497, 17.379], [8.634, 4.829, 21.418], [6.834, 7.576, 16.1], [8.643, 7.55, 21.61], [8.643, 0.828, 22.996], [5.142, 10.077, 21.412], [3.446, 8.873, 19.774], [2.524, 3.756, 14.658], [5.124, 7.303, 15.019], [-0.199, 8.775, 19.776], [1.644, 6.076, 22.998], [0.188, 7.62, 16.021], [0.762, 1.209, 15.396], [8.633, 10.077, 21.412], [2.024, 6.441, 18.264], [6.892, 4.784, 23.379], [5.143, 4.828, 21.417], [5.145, 0.827, 22.998], [3.553, 0.976, 16.237], [5.133, 3.111, 19.152], [8.705, 5.644, 15.218], [3.394, 1.973, 23.424], [-0.106, 3.413, 21.898], [8.758, 7.798, 15.608], [1.509, 4.651, 19.208], [1.641, 4.824, 21.416], [5.698, 3.149, 17.23], [3.396, 8.662, 21.895], [1.644, 2.298, 21.606], [5.144, 7.55, 21.612], [1.641, 10.073, 21.411], [2.175, 2.371, 15.962], [8.715, 4.434, 19.129], [-0.108, 10.032, 23.364], [-0.105, 7.225, 23.424], [3.354, 7.468, 15.824], [9.995, 0.663, 18.486], [-0.106, 8.662, 21.894], [1.654, 3.653, 17.421], [6.894, 3.418, 21.901], [8.647, 10.026, 19.226], [6.895, 7.226, 23.426], [3.394, 3.413, 21.898], [-0.057, 3.498, 19.764], [3.462, 7.948, 18.085], [-0.104, 1.973, 23.423], [8.642, 6.079, 23.001], [5.146, 2.3, 21.612], [10.187, 5.85, 18.77], [6.602, 7.564, 18.151], [5.145, 6.078, 23.002], [8.644, 2.301, 21.61], [-0.107, 4.783, 23.369], [4.656, 1.242, 18.9], [5.448, 0.646, 17.114], [3.277, 3.669, 19.698], [1.644, 7.547, 21.608], [7.658, 3.165, 14.675], [6.893, 8.667, 21.898], [1.746, 9.056, 17.641], [1.801, 0.454, 19.247], [5.11, 9.174, 17.491], [4.68, 6.813, 13.109], [5.622, 5.349, 15.272], [4.337, 4.488, 13.437], [9.431, 9.462, 12.432], [5.874, 8.516, 11.632], [5.594, 9.159, 14.361], [9.003, 1.357, 16.398], [1.95, 9.529, 15.242], [10.185, 7.57, 9.641], [5.108, 9.906, 19.64], [1.602, 5.654, 15.836], [8.779, 8.422, 17.652]]}, "run_times": ["melt and quench of 2 cells with the learned potential PET-MAD, 64 runs (159 atoms): 2,457 to 6,247 s each on 4 vCPUs (AMD EPYC, Intel Xeon).", "r²SCAN relaxation, 128 runs (159 atoms): 148 to 805 s each on 16 vCPUs (AMD EPYC, Intel Xeon).", "HSE06 single point, 4 runs (159 atoms): 485 to 818 s each on 16 vCPUs (AMD EPYC, Intel Xeon)."]}